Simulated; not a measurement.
{"formula": "Cs2CaMgSb2", "space_group": "P-4m2", "property": "Bader charges", "method": {"name": "r²SCAN+rVV10, with Bader's analysis of the density", "program": "our DFT code", "known_error": "In our tests on over 100 crystals, our DFT code's and VASP's mean charges of an element differed by 0.01 e in the median, and by about 0.3 e at most, in perchlorates, where our DFT code's match a calculation with all the electrons."}, "notes": ["A Bader charge is not an oxidation state: in a salt it's usually smaller, and in an alloy it also counts how the atoms share the space.", "Our own script averages the atoms' charges, and gives any maximum of the density on a bond between two like atoms of a non-metal or metalloid to those atoms.", "The values leave out spin–orbit coupling.", "The remaining notes are on the crystal's structure and ground state.", "The gap in r²SCAN+rVV10 is typically 20 to 30% too narrow, by our tests.", "With spin–orbit coupling a gap in r²SCAN+rVV10 is usually too narrow, so it needn't be nearer the real one than the gap without."], "values": {"mean_charges_e": {"Cs": 0.69, "Ca": 1.36, "Mg": 1.46, "Sb": -2.1}, "mean_basin_volumes_Å3": {"Cs": 42.5, "Ca": 15.6, "Mg": 9.6, "Sb": 61.5}}, "structure": {"cell": {"a": 5.147, "c": 8.84}, "sites": [["Cs", "2g", 0, 0.5, 0.3624], ["Ca", "1a", 0, 0, 0], ["Mg", "1b", 0.5, 0.5, 0], ["Sb", "2g", 0, 0.5, 0.8134]], "relaxed_in": "r²SCAN+rVV10", "starting_structure": "a calculated one from the Open Quantum Materials Database"}, "ground_state": {"method": "r²SCAN+rVV10", "program": "our DFT code", "energy_above_hull_meV_per_atom": 7, "magnetic_order": "none"}, "run_times": {"this_property": ["Our DFT code, r²SCAN+rVV10 single point with Bader charges (6 atoms, 150 k-points): 29 s on 4 vCPUs (Intel Xeon)."]}}